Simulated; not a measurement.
{"formula": "Ba2AuGa3", "space_group": "Fmmm", "property": "Bader charges", "method": {"name": "r²SCAN, with Bader's analysis of the density", "program": "our DFT code", "known_error": "In our tests on over 100 crystals, our DFT code's and VASP's mean charges of an element differed by 0.01 e in the median, and by about 0.3 e at most, in perchlorates, where our DFT code's match a calculation with all the electrons."}, "notes": ["A Bader charge is not an oxidation state: in a salt it's usually smaller, and in an alloy it also counts how the atoms share the space.", "Our own script averages the atoms' charges, and gives any maximum of the density on a bond between two like atoms of a non-metal or metalloid to those atoms.", "Electrons between the atoms, as in an electride, count as an atom's unless the density has a maximum there.", "The values leave out spin–orbit coupling."], "structure": {"cell": {"a": 8.996, "b": 9.836, "c": 15.562}, "sites": [["Ba", "8f", 0.25, 0.25, 0.25], ["Ba", "8h", 0, 0.2314, 0], ["Au", "8i", 0, 0, 0.1675], ["Ga", "8i", 0, 0, 0.3373], ["Ga", "16n", 0.2395, 0, 0.4183]], "relaxed_in": "r²SCAN", "starting_structure": "a calculated one from the Alexandria database"}, "values": {"mean_charges_e": {"Ba": 1.26, "Au": -1.09, "Ga": -0.48}, "mean_basin_volumes_Å3": {"Ba": 29.0, "Au": 32.8, "Ga": 27.1}}, "ground_state": {"method": "r²SCAN", "program": "our DFT code", "energy_above_hull_meV_per_atom": 47, "magnetic_order": "none"}, "run_times": {"this_property": ["Our DFT code, r²SCAN single point with Bader charges (12 atoms, 288 k-points): 18 s on 16 vCPUs (AMD EPYC)."]}}